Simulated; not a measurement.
{"formula": "LiLa2ReO6", "space_group": "P2_1/c", "property": "surface energy and band edges", "of": {"face": "(1 0 -1)", "termination": "O, with O at 0.55 Å beneath it as cut"}, "method": {"name": "r²SCAN on a slab", "program": "dft"}, "notes": ["The cut isn't flat, but goes round some atoms.", "The cut breaks 17.9 La–O (2.40 to 2.73 Å) and 9.0 Li–O (2.11 to 2.17 Å) bonds per nm², for the two new faces together.", "The slab is bare and stoichiometric. A learned potential (PET-OMat) chose its cut and starting positions, from which r²SCAN relaxed it.", "The values leave out spin–orbit coupling.", "The remaining notes are on the crystal's structure and ground state.", "The magnetic orders were compared without spin–orbit coupling, which is strong on Re, and can change which is lowest.", "r²SCAN can choose the wrong magnetic order, or give one to a crystal that really has none."], "caution": "Some of these results are doubtful; see the notes after them.", "values": {"surface_energy_J_per_m2": null, "ionisation_energy_eV": null, "electron_affinity_eV": null}, "structure": {"cell": {"a": 5.603, "b": 5.715, "c": 9.555, "beta": 125.19}, "sites": [["Li", "2a", 0, 0, 0], ["La", "4e", 0.2337, 0.0508, 0.747], ["Re", "2d", 0.5, 0, 0.5], ["O", "4e", 0.1653, 0.1995, 0.4541], ["O", "4e", 0.2637, 0.7224, 0.4551], ["O", "4e", 0.3449, 0.0192, 0.259]], "relaxed_in": "r²SCAN", "starting_structure": "a calculated one from the Materials Project", "slab": {"atoms": 80, "thickness_A": 11.2, "surface_cell": {"a": 7.81, "b": 11.43, "gamma": 89.9}}}, "ground_state": {"method": "r²SCAN", "program": "dft", "energy_above_hull_meV_per_atom": 35, "magnetic_order": "antiferromagnetic"}, "notes_on_the_results": {"notes": ["More than 3.5 Å below the face, neighbouring atoms move 0.5 Å against each other as the slab relaxes, so it may no longer be a piece of this crystal. So its figures are unreliable, and none is given as a value.", "The remaining notes are on the crystal's structure and ground state.", "Without a U, the gap in r²SCAN of a compound with moments on an open d shell can be several times too narrow."], "on_the_method": {"known_error": "None applies, since it gives no value."}}, "run_times": {"this_property": ["The learned potential PET-OMat, first guess at the structure, which DFT may not use (40 atoms): 12 s on 4 vCPUs (AMD EPYC).", "The learned potential PET-OMat, screening and relaxations of candidate slabs, 4 runs: from 3.0 min (at most 96 atoms, 1 face) to 16 min (at most 200 atoms, 8 faces) on 16 vCPUs, summing to 28 min.", "r²SCAN relaxation in a fixed cell, 6 runs (spin-polarised, cell with vacuum): from 3.0 min (80 atoms, 6 k-points, 13 steps) to 22 min (120 atoms, 9 k-points, 15 steps) on 16 vCPUs, summing to 56 min.", "r²SCAN single point, 14 runs (spin-polarised): from 62 s (40 atoms, 72 k-points) to 23 min (120 atoms, 16 k-points, cell with vacuum) on 16 vCPUs (Intel Xeon), summing to 81 min.", "r²SCAN single point (120 atoms, 49 k-points, spin-polarised, cell with vacuum): 17 min on 32 vCPUs (Intel Xeon).", "r²SCAN single point with band energies, 4 runs (spin-polarised): from 19 s (40 atoms, 36 k-points, bands at 1 k-point) to 25 min (120 atoms, 16 k-points, bands at 20 k-points, cell with vacuum) on 16 vCPUs (Intel Xeon), summing to 35 min.", "HSE06 single point (40 atoms, 16 k-points, spin-polarised): 71 s on 32 vCPUs (AMD EPYC).", "HSE06 single point, 2 runs (80 atoms, spin-polarised, cell with vacuum): 9.2 min (4 k-points) and 20 min (6 k-points) on 16 vCPUs (Intel Xeon).", "Together these used 71 vCPU-hours.", "These runs were for 4 cuts of its faces together."]}}